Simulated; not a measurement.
{"formula": "Na2LaTcN4", "space_group": "Pmn2_1", "property": "spin–orbit splittings at the band edges", "method": {"name": "r²SCAN with spin–orbit coupling", "program": "dft", "known_error": "In our tests on 11 semiconductors with no atom heavier than tellurium, r²SCAN's split-off energies were typically 5% under the measured ones (in Carrier and Wei, arXiv:cond-mat/0403409), while its gaps are usually too narrow, and its spin splittings have had only one test against measurement (Sakano et al., arXiv:1205.3005)."}, "notes": ["The bands, and so the gap, were made self-consistent with spin–orbit coupling, with no atom moved.", "Coordinates of k are in the reciprocal axes of the conventional cell.", "The remaining notes are on the crystal's structure and ground state.", "The gap in r²SCAN is typically 20 to 30% too narrow, by our tests."], "structure": {"cell": {"a": 7.12, "b": 6.783, "c": 5.556}, "sites": [["Na", "4b", 0.2404, 0.145, 0], ["La", "2a", 0, 0.3795, 0.4908], ["Tc", "2a", 0, 0.6846, 0.0265], ["N", "2a", 0, 0.4213, 0.965], ["N", "2a", 0, 0.6973, 0.3473], ["N", "4b", 0.2131, 0.8008, 0.9201]], "relaxed_in": "r²SCAN", "starting_structure": "a calculated one from the Alexandria database"}, "values": {"r²SCAN_gap_without_the_coupling_eV": 2.32, "r²SCAN_gap_with_the_coupling_eV": 2.31, "valence_top_at": "near k = (0, 0.33, 0)", "conduction_bottom_at": "near k = (0.5, 0.21, 0.39)", "valence_spin_splitting_meV": 2, "conduction_spin_splitting_meV": 24}, "ground_state": {"method": "r²SCAN", "program": "dft", "energy_above_hull_meV_per_atom": 8, "magnetic_order": "none"}, "notes_on_the_results": {"notes": ["Without the coupling, neither edge is a threefold level that lies clear of the other bands, so no split-off energy is given.", "Spins at the valence edge: the band's two branches lie 2.3 meV apart. The edge lies 0.154 Å⁻¹ from the zone-boundary point k = (0, 0.5, 0), where time reversal makes them meet, and 43 meV higher than the band there. That is more than the splitting, so the edge has been moved by something else, and no linear coefficient describes it. Close to that point the band's branches part by 2αk, with α of 0.09 eV Å along [0 1 0], under 0.05 along [1 0 0], and next to nothing at right angles to both, which doesn't count as the edge's.", "Spins at the conduction edge: the band's two branches lie 24 meV apart, with their spins along [1 0 0]. The edge is a valley away from the k-points at which time reversal makes them meet, so it has no linear coefficient. Of such points the band comes nearest to the edge at the zone-boundary point k = (0.5, 0, 0.5), 26 meV higher, near which its branches part by 2αk, with α of 0.06 eV Å along [0 0 1] and next to nothing across it."]}, "run_times": {"this_property": ["r²SCAN+SOC single point with band energies (16 atoms, 36 k-points, with a search for the band edges over many further k-points): 98 s on 16 vCPUs (Intel Xeon)."]}}